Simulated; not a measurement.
{"formula": "Cu2VO3(AsO4)", "space_group": "Cm", "property": "magnetic ground state among collinear orders", "method": {"name": "r²SCAN+U (U = 3 eV on Cu and 1 eV on V)", "program": "dft", "known_error": "It can choose the wrong order, or give one to a crystal that really has none, and on three antiferromagnets of divalent Cu in our tests, r²SCAN with a U made the strongest coupling 1.3 to 1.9 times the measured one. Its competing phases and elements may have used one too. Put on one zero, their energies agreed within 0.13 meV per atom in nine of ten, but about one magnetic run in fifty ended in another state."}, "notes": ["The moments are spins alone, and a site's is that within a sphere whose radius is about 0.4 of its atom's shortest bond.", "A label such as O5 counts that element's sites, in the structure's order.", "In our tests on ten oxides and oxychlorides of divalent Cu, the gap in r²SCAN with a U missed measured ones by 0.4 eV on average, and was from 1.0 too narrow to 0.4 too wide."], "caution": "Some of these results are doubtful; see the notes after them.", "structure": {"cell": {"a": 7.121, "b": 8.221, "c": 4.983, "beta": 110.54}, "sites": [["Cu", "4b", 0, 0.1851, 0], ["V", "2a", 0.3318, 0, 0.5382], ["As", "2a", 0.7569, 0, 0.356], ["O", "2a", 0.111, 0, 0.235], ["O", "2a", 0.5281, 0, 0.3986], ["O", "2a", 0.9323, 0, 0.6864], ["O", "4b", 0.2532, 0.3294, 0.1638], ["O", "4b", 0.3452, 0.1638, 0.7361]], "relaxed_in": "r²SCAN+U (U = 3 eV on Cu and 1 eV on V)", "starting_structure": "a calculated one from the Open Quantum Materials Database"}, "values": {"magnetic_order": "antiferromagnetic", "kind_of_order_is_decided_in_this_method": true, "net_moment_μB_per_formula_unit": 0.0, "site_moments_μB": {"Cu": [0.73, -0.73], "O5": [0.04, -0.04]}, "list_of_orders": [{"order": "the ground state's order (spins opposed in all of the Cu–Cu pairs at 3.03 Å, all at 3.72 Å and all at 4.99 Å)", "energy_meV_per_magnetic_atom": -5.4}, {"order": "spins opposed in all of the Cu–Cu pairs at 3.03 Å, all at 3.72 Å and none at 4.99 Å", "energy_meV_per_magnetic_atom": -4.6}, {"order": "spins opposed in all of the Cu–Cu pairs at 3.03 Å, none at 3.72 Å and none at 4.99 Å", "energy_meV_per_magnetic_atom": -3.4}, {"order": "spins opposed in all of the Cu–Cu pairs at 3.03 Å, none at 3.72 Å and all at 4.99 Å", "energy_meV_per_magnetic_atom": -3.0}, {"order": "parallel spins", "energy_meV_per_magnetic_atom": 0}]}, "ground_state": {"method": "r²SCAN+U", "program": "dft", "energy_above_hull_meV_per_atom": 9}, "notes_on_the_results": {"notes": ["By their coarse meshes of k-points, the list's energies can be several meV off.", "The crystal's relaxation moved far from the starting structure.", "Spins are opposed in all of the Cu–Cu pairs at 3.04 Å and in all at 3.72 Å.", "This is the lowest state found from 15 collinear starts. The list's distances and energies, per Cu, are from rougher runs with fewer k-points, on the structure relaxed from parallel spins. With the two compared states relaxed and with the full k-points, this state lies 5.8 meV per Cu below parallel spins. The list leaves out further states, from −2.1 up.", "The electrons with a U may settle in several states, and this is the lowest that a search found in this cell."]}}